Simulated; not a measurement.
{"formula": "Cs5Ga3Se7", "space_group": "C2/m", "property": "Bader charges", "method": {"name": "r²SCAN+rVV10, with Bader's analysis of the density", "program": "our DFT code", "known_error": "In our tests on over 100 crystals, our DFT code's and VASP's mean charges of an element differed by 0.01 e in the median, and by about 0.3 e at most, in perchlorates, where our DFT code's match a calculation with all the electrons."}, "notes": ["Sites are numbered by element in the order of the structure's list, and are given only where an element's atoms differ by 0.05 e or more.", "A Bader charge is not an oxidation state: in a salt it's usually smaller, and in an alloy it also counts how the atoms share the space.", "Our own script averages the atoms' charges, and gives any maximum of the density on a bond between two like atoms of a non-metal or metalloid to those atoms.", "The remaining notes are on the crystal's structure and ground state.", "The gap in r²SCAN+rVV10 is typically 20 to 30% too narrow, by our tests."], "structure": {"cell": {"a": 18.158, "b": 12.712, "c": 9.69, "beta": 108.6}, "sites": [["Cs", "4g", 0, 0.1478, 0], ["Cs", "4h", 0, 0.2866, 0.5], ["Cs", "4i", 0.4233, 0, 0.8066], ["Cs", "8j", 0.2321, 0.2052, 0.7814], ["Ga", "4i", 0.0717, 0, 0.4418], ["Ga", "4i", 0.2132, 0, 0.3158], ["Ga", "4i", 0.3479, 0, 0.1642], ["Se", "4i", 0.0663, 0, 0.6884], ["Se", "4i", 0.2031, 0, 0.0635], ["Se", "4i", 0.3517, 0, 0.4243], ["Se", "8j", 0.0968, 0.3454, 0.8944], ["Se", "8j", 0.1438, 0.1448, 0.3849]], "relaxed_in": "r²SCAN+rVV10", "starting_structure": "a measured one from the Crystallography Open Database"}, "values": {"mean_charges_e": {"Cs": 0.8, "Ga": 1.06, "Se": -1.02}, "charges_of_unlike_sites_e": {"Se1": -0.94, "Se2": -0.97, "Se3": -1.01, "Se4": -1.14, "Se5": -0.97}, "mean_basin_volumes_Å3": {"Cs": 39.5, "Ga": 14.4, "Se": 40.8}}, "ground_state": {"method": "r²SCAN+rVV10", "program": "our DFT code", "energy_above_hull_meV_per_atom": 7, "magnetic_order": "none"}, "run_times": {"this_property": ["Our DFT code, r²SCAN+rVV10 single point with Bader charges (30 atoms, 36 k-points): 51 s on 16 vCPUs (AMD EPYC)."]}}